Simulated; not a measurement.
{"formula": "Sc2Ru3Si5", "space_group": "Ibam", "property": "Mössbauer parameters", "of": {"nucleus": "99Ru"}, "method": {"name": "r²SCAN", "program": "dft", "known_error": "In our tests its isomer shifts missed 11 measured ones by 0.06 mm/s on average, of a range of 1.9."}, "notes": ["The parameters are for atoms at rest. Velocities are for the γ ray of 89.4 keV. The coupling is eQVzz, for the excited level's tabulated quadrupole moment Q of +231 mb (Stone, IAEA, INDC(NDS)-0833, 2021). A site's number counts its element's sites in the structure's order.", "The isomer shift is against Ru metal, from the density at the nucleus by a straight line that is fitted to the measured shifts of 11 sites. Four of those are complex ions, which we calculated in salts of our own choice. We haven't compared this nucleus's calculated couplings with measured ones."], "values": {"sites": {"Ru1": {"isomer_shift_mm_per_s": -0.29, "quadrupole_coupling_mm_per_s": -0.74, "Vzz_1e21_V_per_m2": -9.56, "asymmetry": 0.58, "Vzz_axis": "along c"}, "Ru2": {"isomer_shift_mm_per_s": -0.22, "quadrupole_coupling_mm_per_s": 0.32, "Vzz_1e21_V_per_m2": 4.19, "asymmetry": 0.72, "Vzz_axis": "along c"}}, "mean_isomer_shift_mm_per_s": -0.24}, "structure": {"cell": {"a": 9.366, "b": 12.045, "c": 5.424}, "sites": [["Sc", "8j", 0.2321, 0.3617, 0], ["Ru", "4a", 0, 0, 0.25], ["Ru", "8j", 0.0907, 0.6477, 0], ["Si", "4b", 0.5, 0, 0.25], ["Si", "8g", 0, 0.2053, 0.25], ["Si", "8j", 0.1733, 0.0935, 0]], "relaxed_in": "r²SCAN", "starting_structure": "a guess, made by putting other elements into a known structure and scaling its cell"}, "ground_state": {"method": "r²SCAN", "program": "dft", "energy_above_hull_meV_per_atom": 32, "magnetic_order": "none"}, "notes_on_the_results": {"notes": ["By Löwdin's projections, Ru1's d orbitals hold 7.57 electrons, and dxy + dx²−y² − (dxz + dyz)/2 − dz² is −0.10, with z along the axis of Vzz; Ru2's d orbitals hold 7.63 electrons, and dxy + dx²−y² − (dxz + dyz)/2 − dz² is −0.01, with z along the axis of Vzz. These counts move charge from anions to cations, so they compare only between sites with like neighbours, and to about 0.03 electron. A positive imbalance makes Vzz more positive, but uneven p orbitals, which aren't counted, often outweigh it."]}, "run_times": {"this_property": ["r²SCAN single point with electric field gradients, 2 runs (20 atoms): 13 s (288 k-points) and 16 s (720 k-points) on 16 vCPUs (AMD EPYC).", "r²SCAN single point (20 atoms, 288 k-points): 19 s on 16 vCPUs (AMD EPYC).", "Together these used 13 vCPU-minutes."]}}